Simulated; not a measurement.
{"formula": "La2PtSn2", "space_group": "C2/m", "property": "optical response and colour of a metal", "method": {"name": "r²SCAN", "program": "dft", "known_error": "In our tests on 21 metals, its reflectance near 633 nm missed the measured one by 4 percentage points in the median, but by 19 to 28 in copper, TiN and AuAl₂, and in an earlier test by 38 in VN."}, "notes": ["The spectrum is that of independent particles, without local fields or spin–orbit coupling. The free electrons' damping isn't calculated, but taken as 0.1 eV. The transitions between bands are smeared by 0.1 eV, and their lifetimes, which would smooth peaks and dips, are left out.", "A reflectance is a flat surface's at normal incidence, and the colour is that of its mirror reflection in daylight. They and ε are means over polarisations. The film is free-standing and has that mean ε, and the sunlight is AM1.5G. The sphere is far smaller than the wavelength, and a value for a range is a mean over photon energy.", "r²SCAN misplaces the f levels of La, so the transitions from or to them are unreliable.", "The lowest plasmon is taken as the first energy at which ε₁ rises through zero with an ε₂ under 2, or under 5 if that zero is sharp. The strongest peak of energy loss can lie far higher. Over 8 eV ε₁ often grazes zero, so the plasmon can be many eV wide, and another zero could have counted. Its energy hasn't been tested against measurement."], "caution": "The crystal's structure or ground state is in some doubt; see the notes after the results.", "structure": {"cell": {"a": 11.446, "b": 4.703, "c": 11.864, "beta": 120.52}, "sites": [["La", "4i", 0.0653, 0, 0.3742], ["La", "4i", 0.3257, 0, 0.8326], ["Pt", "4i", 0.3973, 0, 0.1686], ["Sn", "4i", 0.1063, 0, 0.9518], ["Sn", "4i", 0.3618, 0, 0.3831]], "relaxed_in": "r²SCAN", "starting_structure": "a guess, made by putting other elements into a known structure and scaling its cell"}, "values": {"unscreened_plasma_energy_of_free_electrons_eV": 2.18, "least_unscreened_plasma_energy_over_polarisations_eV": 1.74, "polarisation_of_plasmon_and_onset": "in the direction in which the crystal conducts best", "lowest_plasmon_eV": 12.58, "interband_onset_eV": null, "reflectance_percent": {"450 nm": 47, "550 nm": 49, "633 nm": 50, "650 nm": 50}, "permittivity_at_633_nm": {"ε1": 5.0, "ε2": 19}, "interband_ε2": {"0.5 eV": 41, "0.75 eV": 25, "1 eV": 21, "1.25 eV": 21, "1.5 eV": 19, "2 eV": 19, "3 eV": 13, "5 eV": 9.1}, "colour_CIELAB": {"L*": 75, "a*": 0, "b*": 2, "C*": 2}, "sunlight_absorbed_by_an_opaque_piece_percent": 51, "daylight_through_a_10_nm_film_percent": 26, "width_of_hyperbolic_range_eV": 0.0, "absorption_of_a_small_sphere_in_water_um2_per_um3": {"400 to 700 nm": 15, "700 to 1350 nm": 5.1}, "mean_interband_ε2_from_800_to_2500_nm": 24}, "ground_state": {"method": "r²SCAN", "program": "dft", "energy_above_hull_meV_per_atom": 16, "magnetic_order": "none"}, "notes_on_the_results": {"notes": ["The free electrons' plasma energy is 2.18 eV (2.5 along b, 2.3 along a and 1.7 perpendicular to the ab plane). The plasmon is given for light polarised in the direction in which the crystal conducts best. That polarisation's ε₁ first rises through zero at 0.40 eV, but with an ε₂ of 37 that is too damped to count as a plasmon. The lowest zero that is sharp, or has little loss, is the plasmon at 12.58 eV.", "For light polarised in the direction in which the crystal conducts best, the ε₂ of the transitions between bands is already over 1 at 0.3 eV, the lowest energy that is looked at, so no onset is given. A clear window, in which it stays under 1 just above the plasmon, is looked for only where the plasmon lies under 5 eV.", "At 633 nm, by axis, ε is −0.33 + 21i nearly perpendicular to the bc plane, 6.6 + 20i at 5° from c and 8.8 + 16i along b. Depending on the polarisation, the reflectance runs from 45 to 55%, a contrast of 10 points.", "The absorption of a small sphere of it in water has no strong, clear peak between 0.5 and 5 eV, but rises to 57 μm² per μm³ by 5 eV. The sphere's plasmon needs ε₁ near −3.5 and a small ε₂.", "From 3.14 eV to 3.79 eV, ε₁ is negative for one polarisation and positive for another, and that is the widest of several such stretches. But to count as hyperbolic it has to be larger in size than ε₂ in both, and no such range is 0.05 eV wide. Within that stretch it comes nearest at 3.28 eV, where ε is −0.74 + 11i at 5° from a and 1.5 + 12i along b.", "The remaining notes are on the crystal's structure and ground state.", "The crystal's relaxation moved far from the starting structure."]}, "run_times": {"this_property": ["r²SCAN single point with independent-particle optics (10 atoms, 240 k-points, 120-point k-mesh for the optics, 203 bands, k·p interpolation between the k-points): 52 s on 16 vCPUs (AMD EPYC)."]}}